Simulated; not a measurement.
{"formula": "Ba4As2S", "space_group": "Fd-3m", "property": "spin–orbit splittings at the band edges", "method": {"name": "r²SCAN with spin–orbit coupling", "program": "dft", "known_error": "In our tests on 11 semiconductors with no atom heavier than tellurium, r²SCAN's split-off energies were typically 5% under the measured ones (in Carrier and Wei, arXiv:cond-mat/0403409), while its gaps are usually too narrow, and its spin splittings have had only one test against measurement (Sakano et al., arXiv:1205.3005)."}, "notes": ["The bands, and so the gap, were made self-consistent with spin–orbit coupling, with no atom moved.", "The crystal has an inversion, which with time reversal keeps every level twofold, so no band's spins are split."], "caution": "The crystal's structure or ground state is in some doubt; see the notes after the results.", "structure": {"origin_choice": 2, "cell": {"a": 13.466}, "sites": [["Ba", "32e", 0.2409, 0.2409, 0.2409], ["As", "16c", 0, 0, 0], ["S", "8b", 0.375, 0.375, 0.375]], "relaxed_in": "r²SCAN+rVV10", "starting_structure": "a calculated one from the Alexandria database"}, "values": {"r²SCAN_gap_without_the_coupling_eV": 1.14, "r²SCAN_gap_with_the_coupling_eV": 1.11, "valence_top_at": "Γ", "conduction_bottom_at": "Γ", "valence_spin_splitting_meV": 0, "valence_spin_splitting_coefficient_α_eV_Å": 0, "conduction_spin_splitting_meV": 0, "conduction_spin_splitting_coefficient_α_eV_Å": 0}, "ground_state": {"method": "r²SCAN+rVV10", "program": "dft", "energy_above_hull_meV_per_atom": 164, "magnetic_order": "none"}, "notes_on_the_results": {"notes": ["Without the coupling, the valence edge at Γ is a threefold level. With it, the second pair of levels there lies under 1 meV lower than the first, and the third 31 meV lower. The closest fit to one threefold level has a split-off energy of 31 meV. That doesn't count as a value, since without the coupling another level lies only 144 meV beyond it, and may be among those pairs.", "Without the coupling, the conduction edge isn't a threefold level that lies clear of the other bands, so it gets no split-off energy.", "The remaining notes are on the crystal's structure and ground state.", "The crystal lies 164 meV per atom above another structure of this formula, one built by analogy with a form of Ca₄As₂S, in space group I-42d.", "At its size, the gap in r²SCAN+rVV10 is typically 20 to 40% too narrow, by our tests, and can be under half the real one."]}, "run_times": {"this_property": ["r²SCAN single point, 2 runs (14 atoms): 8 s (16 k-points) and 12 s (4×4×4 k-mesh) on 4 vCPUs (AMD EPYC).", "r²SCAN single point with band energies, 2 runs (14 atoms, 16 k-points): 8 s (bands at 2 k-points) and 19 s (bands at 22 k-points) on 4 vCPUs (AMD EPYC).", "r²SCAN+SOC single point with band energies (14 atoms, 16 k-points, with a search for the band edges over many further k-points): 12 s on 16 vCPUs (AMD EPYC).", "Together these used 6.3 vCPU-minutes."]}}